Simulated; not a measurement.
{"formula": "Au5Zn", "space_group": "Cmmm", "property": "optical response and colour of a metal", "method": {"name": "r²SCAN", "program": "dft", "known_error": "In our tests on 21 metals, its reflectance near 633 nm missed the measured one by 4 percentage points in the median, but by 19 to 28 in copper, TiN and AuAl₂, and in an earlier test by 38 in VN."}, "notes": ["The spectrum is that of independent particles, without local fields or spin–orbit coupling. The free electrons' damping isn't calculated, but taken as 0.1 eV. The transitions between bands are smeared by 0.1 eV, and their lifetimes, which would smooth peaks and dips, are left out.", "A reflectance is a flat surface's at normal incidence, and the colour is that of its mirror reflection in daylight. They and ε are means over polarisations. The film is free-standing and has that mean ε, and the sunlight is AM1.5G. The sphere is far smaller than the wavelength, and a value for a range is a mean over photon energy.", "r²SCAN puts the filled d bands of Au too high, so any transitions from them begin too low, in a true metal by some tenths of an eV.", "The lowest plasmon is taken as the first energy at which ε₁ rises through zero with an ε₂ under 2, or under 5 if that zero is sharp."], "caution": "The crystal's structure or ground state is in some doubt; see the notes after the results.", "values": {"unscreened_plasma_energy_of_free_electrons_eV": 7.72, "least_unscreened_plasma_energy_over_polarisations_eV": 7.33, "polarisation_of_plasmon_and_onset": "along c", "lowest_plasmon_eV": null, "interband_onset_eV": null, "reflectance_percent": {"450 nm": 46, "550 nm": 71, "633 nm": 83, "650 nm": 84}, "permittivity_at_633_nm": {"ε1": -14, "ε2": 5.7}, "interband_ε2": {"0.5 eV": 94, "0.75 eV": 40, "1 eV": 19, "1.25 eV": 10, "1.5 eV": 7.6, "2 eV": 4.7, "3 eV": 8.2, "5 eV": 4.6}, "plasmonic_quality_−ε1/ε2_at_633_nm": 2.5, "colour_CIELAB": {"L*": 87, "a*": 6, "b*": 22, "C*": 23}, "sunlight_absorbed_by_an_opaque_piece_percent": 22, "daylight_through_a_10_nm_film_percent": 50, "width_of_hyperbolic_range_eV": 0.0, "absorption_of_a_small_sphere_in_water_um2_per_um3": {"400 to 700 nm": 29, "700 to 1350 nm": 1.6}, "mean_interband_ε2_from_800_to_2500_nm": 28}, "structure": {"cell": {"a": 3.938, "b": 12.327, "c": 4.197}, "sites": [["Au", "2a", 0, 0, 0], ["Au", "4i", 0, 0.3338, 0], ["Au", "4j", 0, 0.158, 0.5], ["Zn", "2c", 0.5, 0, 0.5]], "relaxed_in": "r²SCAN", "starting_structure": "a calculated one from the Alexandria database"}, "ground_state": {"method": "r²SCAN", "program": "dft", "energy_above_hull_meV_per_atom": 10, "magnetic_order": "none"}, "notes_on_the_results": {"notes": ["The free electrons' plasma energy is 7.72 eV (7.5 along a, 7.3 along b and 8.3 along c). The plasmon is given for light polarised along c, where the crystal conducts best. That polarisation's ε₁ first rises through zero at 5.24 eV, but with an ε₂ of 4.5 that is too damped to count as a plasmon. With such a loss a zero counts only if its width is under a fifth of its energy, and this one's width is more than that energy. That polarisation has no plasmon up to 23 eV.", "Up to 8 eV, the mean ε₂ of the transitions between bands has a local peak of 8.5 at 3.3 eV. For light polarised along c, the ε₂ of the transitions between bands is already over 1 at 0.3 eV, the lowest energy that is looked at, so no onset is given.", "At 633 nm, depending on the polarisation, it reflects 80% along a, 81% along b and 89% along c, a contrast of 9 points.", "Between 0.5 and 5 eV, a small sphere of it in water absorbs with its most prominent peak at 2.38 eV, where its cross-section for each volume is 48 μm² per μm³ and ε is −4.4 + 3.9i for the polarisation that absorbs most. By 5 eV that cross-section has risen further, to 80. The sphere's plasmon needs ε₁ near −3.5 and a small ε₂.", "From 5.25 eV to 5.43 eV, ε₁ is negative for one polarisation and positive for another. But to count as hyperbolic it has to be larger in size than ε₂ in both, and no such range is 0.05 eV wide. Within that stretch it comes nearest at 5.33 eV, where ε is −0.12 + 4.5i along a, −0.05 + 4.3i along b and 0.12 + 4.5i along c.", "The remaining notes are on the crystal's structure and ground state.", "Learned potentials relaxed some other structures of this formula and put them higher, and DFT didn't calculate them, so one may still be lower."]}, "run_times": {"this_property": ["r²SCAN single point with independent-particle optics (6 atoms, 576 k-points, 87 bands, k·p interpolation between the k-points): 82 s on 4 vCPUs (AMD EPYC)."]}}